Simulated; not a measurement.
{"material": "amorphous SiO₂/largely crystalline HfO₂ with an oxide layer of 75% Al and 25% Li", "family": "dipole layers between amorphous silica and largely crystalline hafnia", "design": {"dopant": "Al", "codopant": "Li", "share": 25}, "added_cations_1e14_per_cm2": {"Al": 5.44, "Li": 1.81}, "method": "Learned potentials made this structure. NEP89 quenched the two films, and PET-MAD relaxed them, and then, with every mass set to 25 u, melted the middle of the stack at 5000 K, held it at 3200 K for 4.5 ps, cooled it to 1400 K in 9 ps and then to 100 K, and relaxed it. r²SCAN at 500 eV (PAW, Γ point, dipole correction) then relaxed it for up to 12 steps, towards 0.12 eV/Å. Atoms tagged 0 stayed where the potentials put them, and those tagged 2 moved as one body. The undoped stacks' and crystalline oxides' values were calculated beforehand in the DFT code, with the same PAW files. A threshold shift is the vacuum step of a blank, which is the same stack with a layer of HfO₂, less this stack's.", "check_against_measurements": "This method missed its check: for six elements, differences between mean shifts were 0.32 V off, where 0.25 was allowed and predicting no change gives 0.44. That supports a large change's direction, and not its size. The other quantities are unchecked. Measured with Al alone, in other stacks: +40 mV for each 10¹⁴/cm² (Suarez-Segovia et al., IEEE Electron Device Letters), and +0.12 V for 0.56 nm of its oxide (Zheng et al., IEEE Transactions on Electron Devices, 2022). No measured shift was compared for Li.", "limits": "There is no silicon channel, gate metal or fixed charge, and the layer was put at the interface by hand. The potentials have no explicit long-range electrostatics. PET-MAD's energies favour large dipoles more than r²SCAN's do, so it probably exaggerates differences between layers. The slab's free faces can set its gap. The melt's height is fixed by an assumed volume for each oxide, which the added thickness mostly repeats.", "note": "This is one small glass. Its step scatters from glass to glass by 0.6 to 1.2 V, depending on the layer, so only the mean of many is a prediction. A state's shares are as the DFT code divides it among the atoms, and another division would give other shares.", "zero_of_the_shifts": "The blank only adds HfO₂ to HfO₂, which should shift nothing, yet its vacuum step lies 0.26 ± 0.05 V from that of the stack with no layer, for an unknown cause. So the zero of these shifts is unsure by about that much, and those from the blank were mostly more negative than the measured ones.", "threshold_shift_of_all_cells_V": {"mean": -0.305, "standard_error": 0.081, "cells": 128, "mean_from_the_stack_with_no_layer": -0.041}, "r2SCAN": {"vacuum_step_hafnia_less_silica_eV": -1.03, "slab_gap_eV": 4.336, "highest_filled_state_shares": {"Si": 0.0, "O": 0.95, "Hf": 0.04, "Al": 0.01, "Li": 0.0}, "lowest_empty_state_shares": {"Si": 0.0, "O": 0.39, "Hf": 0.61, "Al": 0.0, "Li": 0.0}, "threshold_shift_V": -0.237, "largest_force_left_eV_per_angstrom": 0.084, "dopants": {"Al": {"effective_coordination_number": 4.05, "oxygen_bond_angstrom": 1.772, "share_of_its_oxygens_on_Si": 0.59, "share_of_its_oxygens_on_Hf": 0.55}, "Li": {"effective_coordination_number": 3.17, "oxygen_bond_angstrom": 1.949, "share_of_its_oxygens_on_Si": 0.43, "share_of_its_oxygens_on_Hf": 0.57}}, "Si_O_Si_bridges": 39, "oxygens_on_one_Si": 18, "O_O_bonds": 0}, "structure_from_the_learned_potentials": {"cell_angstrom": [10.5, 10.5, 28.0], "elements": "Si O Si O O O O O O Si O O Si O O O Si O O O Si O O O Si O O O O O Si O Si Si Si Si Si Si O O O O O Si Si O O O Si O O Si O Si Si O O Si O Si O O O O Si O O O O O Si O O O O Hf O O O O Hf O O Hf O Hf Hf O O O O O Hf O Hf O Hf O Hf Hf Hf O Hf O Hf O Hf O Hf O O Hf O O Hf O Hf O O O O O O Hf Hf Hf Hf O O O O Hf O O O O O O O O O Hf O O O O Al O O O O Al O Li O O Li Al Al Al Al O", "tags": "110101100111101110000000111110101111000111001001001010011001101110010001122221121222121211112112111212122211222112112211121112211222222211112212111111111111111111", "positions_angstrom": [[0.636, 3.447, 14.079], [8.276, 4.803, 15.06], [9.562, 9.841, 6.476], [10.41, 7.777, 11.545], [8.583, 8.67, 5.868], [10.323, 5.155, 10.865], [0.564, 3.185, 12.437], [3.155, 3.699, 8.031], [9.185, 4.072, 5.771], [3.724, 5.414, 11.453], [2.853, 0.012, 10.321], [10.469, 0.085, 11.18], [7.665, 8.005, 9.712], [2.905, 9.26, 7.763], [3.764, 8.175, 9.862], [5.809, 2.164, 12.894], [2.637, 9.216, 9.349], [1.441, 1.63, 7.466], [7.373, 2.01, 5.95], [2.531, 6.176, 7.481], [7.741, 3.559, 6.402], [5.068, 5.57, 7.76], [2.299, 7.861, 5.54], [6.284, 1.317, 8.222], [3.2, 10.235, 11.915], [1.368, 3.222, 9.853], [8.736, 9.239, 10.167], [4.633, 4.24, 11.992], [0.335, 9.547, 18.788], [8.574, 0.166, 7.492], [3.624, 9.273, 16.292], [7.752, 3.458, 8.057], [4.795, 8.139, 11.117], [7.111, 2.392, 9.193], [5.999, 3.367, 11.838], [5.513, 5.481, 15.364], [7.122, 0.737, 6.965], [2.515, 6.272, 5.863], [0.587, 4.054, 7.486], [2.17, 9.141, 12.547], [7.282, 4.21, 12.278], [3.603, 5.501, 9.863], [2.121, 0.061, 5.562], [1.067, 1.28, 5.897], [9.493, 6.431, 11.414], [4.037, 5.784, 5.386], [10.129, 0.573, 5.563], [1.074, 8.796, 9.531], [3.575, 5.255, 8.315], [0.416, 9.106, 6.987], [6.058, 3.049, 10.229], [7.108, 8.424, 6.566], [8.895, 6.301, 12.882], [5.492, 5.781, 6.2], [1.964, 9.177, 6.437], [6.314, 8.11, 10.575], [4.667, 9.516, 11.964], [1.657, 3.068, 8.203], [7.347, 8.009, 8.126], [1.022, 4.142, 11.173], [8.44, 6.681, 10.184], [6.373, 9.893, 6.407], [4.312, 6.837, 11.972], [2.196, 5.056, 11.886], [10.423, 9.082, 10.614], [0.985, 2.749, 5.188], [1.237, 5.369, 5.315], [8.182, 1.63, 10.14], [6.233, 7.219, 5.934], [6.572, 4.59, 5.874], [0.334, 4.105, 5.885], [2.918, 10.187, 15.086], [3.963, 1.303, 19.052], [2.312, 8.125, 20.991], [0.549, 3.192, 22.806], [4.061, 7.011, 21.278], [5.806, 5.605, 20.792], [0.546, 1.544, 19.159], [2.158, 1.45, 17.194], [7.565, 0.385, 22.743], [5.987, 0.465, 18.57], [4.057, 3.196, 22.805], [0.555, 0.383, 22.749], [4.055, 1.76, 21.28], [7.527, 4.369, 18.242], [0.561, 7.009, 21.285], [9.344, 5.58, 18.681], [7.553, 3.194, 22.802], [9.762, 4.316, 16.967], [8.499, 0.401, 13.025], [9.444, 6.817, 16.84], [0.583, 4.304, 19.065], [9.303, 4.344, 22.379], [9.699, 9.78, 16.467], [5.836, 5.581, 18.678], [2.299, 0.348, 20.794], [9.142, 0.233, 18.478], [4.82, 9.943, 17.121], [7.851, 3.274, 16.547], [2.303, 4.343, 22.38], [2.077, 0.18, 18.732], [5.805, 2.876, 20.984], [0.43, 8.231, 17.209], [4.053, 5.635, 22.746], [0.551, 1.758, 21.277], [4.067, 8.444, 22.806], [9.246, 0.736, 14.831], [0.447, 6.895, 19.073], [5.806, 4.345, 22.374], [7.56, 8.444, 22.804], [5.811, 8.128, 20.983], [2.413, 6.436, 15.192], [4.329, 4.21, 18.554], [9.304, 5.604, 20.799], [2.431, 5.418, 18.674], [3.929, 5.228, 15.12], [9.314, 9.596, 22.375], [9.314, 8.126, 20.991], [5.865, 6.218, 16.782], [4.334, 1.904, 15.36], [1.809, 6.482, 17.023], [0.566, 8.441, 22.812], [1.027, 8.035, 15.083], [3.966, 2.59, 17.326], [0.627, 2.9, 17.628], [7.556, 1.76, 21.273], [5.814, 9.593, 22.375], [7.602, 6.763, 19.129], [7.48, 9.651, 18.185], [5.808, 0.352, 20.792], [7.552, 5.637, 22.752], [7.561, 7.011, 21.279], [4.058, 0.385, 22.748], [2.302, 2.872, 20.994], [9.309, 0.351, 20.788], [2.297, 5.6, 20.796], [2.327, 3.933, 17.225], [5.961, 2.132, 17.477], [4.045, 6.681, 19.153], [0.576, 0.356, 14.106], [0.555, 5.633, 22.756], [2.312, 9.594, 22.38], [7.653, 1.463, 19.242], [9.303, 2.878, 20.986], [0.646, 5.073, 14.602], [2.395, 9.128, 17.415], [8.736, 0.499, 11.31], [3.776, 7.861, 15.542], [7.391, 1.674, 15.277], [9.87, 2.691, 14.728], [2.994, 1.108, 12.719], [7.587, 5.368, 13.503], [6.026, 3.885, 15.516], [7.429, 7.894, 17.466], [9.315, 1.802, 17.137], [1.972, 2.827, 14.65], [0.96, 1.181, 12.338], [9.73, 5.517, 15.635], [2.921, 1.396, 14.455], [5.879, 2.283, 14.609], [1.528, 9.42, 14.135], [6.203, 6.201, 14.127]]}, "structure_after_r2SCAN": {"cell_angstrom": [10.5, 10.5, 28.0], "elements": "Si O Si O O O O O O Si O O Si O O O Si O O O Si O O O Si O O O O O Si O Si Si Si Si Si Si O O O O O Si Si O O O Si O O Si O Si Si O O Si O Si O O O O Si O O O O O Si O O O O Hf O O O O Hf O O Hf O Hf Hf O O O O O Hf O Hf O Hf O Hf Hf Hf O Hf O Hf O Hf O Hf O O Hf O O Hf O Hf O O O O O O Hf Hf Hf Hf O O O O Hf O O O O O O O O O Hf O O O O Al O O O O Al O Li O O Li Al Al Al Al O", "tags": "110101100111101110000000111110101111000111001001001010011001101110010001122221121222121211112112111212122211222112112211121112211222222211112212111111111111111111", "positions_angstrom": [[0.267, 3.227, 13.893], [8.028, 4.65, 14.811], [9.562, 9.841, 6.476], [10.328, 7.744, 11.533], [8.583, 8.67, 5.868], [10.306, 5.134, 10.875], [0.57, 3.031, 12.291], [3.155, 3.699, 8.031], [9.185, 4.072, 5.771], [3.682, 5.407, 11.435], [2.844, 0.045, 10.253], [10.419, 0.083, 11.036], [7.623, 7.974, 9.708], [2.905, 9.26, 7.763], [3.784, 8.191, 9.832], [5.666, 1.968, 12.57], [2.634, 9.208, 9.339], [1.441, 1.63, 7.466], [7.373, 2.01, 5.95], [2.531, 6.176, 7.481], [7.741, 3.559, 6.402], [5.068, 5.57, 7.76], [2.299, 7.861, 5.54], [6.284, 1.317, 8.222], [3.098, 10.245, 11.864], [1.379, 3.238, 9.836], [8.722, 9.187, 10.104], [4.574, 4.196, 11.901], [0.247, 9.222, 18.409], [8.574, 0.166, 7.492], [3.539, 8.872, 15.943], [7.752, 3.458, 8.057], [4.755, 8.152, 11.125], [7.074, 2.408, 9.157], [5.887, 3.265, 11.657], [5.283, 5.145, 15.005], [7.122, 0.737, 6.965], [2.515, 6.272, 5.863], [0.587, 4.054, 7.486], [2.01, 9.08, 12.26], [7.227, 4.039, 12.054], [3.5, 5.521, 9.857], [2.121, 0.061, 5.562], [1.067, 1.28, 5.897], [9.426, 6.394, 11.376], [4.037, 5.784, 5.386], [10.129, 0.573, 5.563], [1.086, 8.72, 9.518], [3.575, 5.255, 8.315], [0.416, 9.106, 6.987], [5.912, 3.075, 10.041], [7.108, 8.424, 6.566], [8.735, 6.243, 12.802], [5.492, 5.781, 6.2], [1.964, 9.177, 6.437], [6.292, 8.112, 10.604], [4.563, 9.516, 11.986], [1.657, 3.068, 8.203], [7.347, 8.009, 8.126], [1.015, 4.126, 11.155], [8.389, 6.629, 10.136], [6.373, 9.893, 6.407], [4.241, 6.839, 11.946], [2.156, 5.058, 11.94], [10.439, 9.041, 10.59], [0.985, 2.749, 5.188], [1.237, 5.369, 5.315], [8.096, 1.635, 10.139], [6.233, 7.219, 5.934], [6.572, 4.59, 5.874], [0.334, 4.105, 5.885], [2.816, 9.82, 14.798], [3.861, 0.934, 18.66], [2.216, 7.787, 20.578], [0.453, 2.854, 22.393], [3.965, 6.674, 20.865], [5.71, 5.267, 20.379], [0.474, 1.233, 18.696], [2.094, 1.054, 16.705], [7.469, 0.047, 22.33], [5.912, 0.088, 18.182], [3.961, 2.858, 22.391], [0.459, 0.045, 22.336], [3.959, 1.423, 20.866], [7.45, 4.049, 17.804], [0.465, 6.671, 20.871], [9.234, 5.2, 18.284], [7.457, 2.857, 22.389], [9.678, 4.012, 16.506], [8.398, -0.028, 12.8], [9.271, 6.556, 16.544], [0.436, 3.965, 18.624], [9.207, 4.006, 21.966], [9.544, 9.434, 16.132], [5.742, 5.268, 18.279], [2.203, 0.01, 20.381], [9.064, -0.073, 18.079], [4.756, 9.527, 16.752], [7.73, 2.969, 16.087], [2.207, 4.006, 21.966], [1.981, -0.151, 18.322], [5.709, 2.538, 20.571], [0.342, 7.89, 16.867], [3.957, 5.298, 22.332], [0.455, 1.42, 20.864], [3.971, 8.106, 22.393], [9.038, 0.412, 14.589], [0.404, 6.545, 18.672], [5.71, 4.008, 21.96], [7.464, 8.107, 22.391], [5.715, 7.79, 20.57], [2.225, 6.12, 14.717], [4.324, 3.868, 18.248], [9.208, 5.266, 20.386], [2.297, 5.146, 18.281], [3.703, 4.864, 14.746], [9.218, 9.259, 21.962], [9.218, 7.788, 20.578], [5.648, 5.882, 16.405], [4.046, 1.679, 15.056], [1.63, 6.097, 16.557], [0.47, 8.103, 22.398], [0.862, 7.757, 14.721], [3.932, 2.275, 17.037], [0.574, 2.597, 17.125], [7.46, 1.422, 20.86], [5.718, 9.256, 21.961], [7.51, 6.426, 18.74], [7.414, 9.31, 17.83], [5.712, 0.014, 20.379], [7.456, 5.299, 22.338], [7.465, 6.674, 20.866], [3.962, 0.047, 22.335], [2.206, 2.534, 20.581], [9.213, 0.013, 20.375], [2.201, 5.262, 20.383], [2.314, 3.59, 16.992], [5.878, 1.759, 17.095], [3.924, 6.375, 18.74], [0.536, 0.211, 14.054], [0.459, 5.295, 22.343], [2.216, 9.256, 21.967], [7.573, 1.135, 18.825], [9.207, 2.541, 20.573], [0.356, 4.866, 14.231], [2.32, 8.737, 17.086], [8.651, 0.356, 11.136], [3.621, 7.479, 15.148], [7.154, 1.3, 14.928], [9.389, 2.47, 14.228], [2.757, 1.038, 12.741], [7.418, 5.224, 13.261], [5.842, 3.559, 15.154], [7.459, 7.572, 17.103], [9.222, 1.474, 16.661], [1.391, 2.567, 14.82], [0.915, 1.136, 12.154], [9.514, 5.335, 15.3], [2.42, 1.098, 14.559], [5.612, 1.942, 14.294], [1.378, 9.186, 13.872], [5.953, 5.93, 13.795]]}, "run_times": ["melt and quench of 2 cells with the learned potential PET-MAD, 64 runs (162 atoms): 2,732 to 5,122 s each on 4 vCPUs (AMD EPYC, Intel Xeon).", "r²SCAN relaxation, 128 runs (162 atoms): 128 to 1,038 s each on 16 vCPUs (AMD EPYC, Intel Xeon).", "HSE06 single point, 4 runs (162 atoms): 562 to 957 s each on 16 vCPUs (AMD EPYC, Intel Xeon)."]}